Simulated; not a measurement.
{"formula": "Sc3In5", "space_group": "Cmmm", "property": "relaxed structure and formation energy", "method": {"name": "r²SCAN", "program": "dft", "known_error": "On alloys and other crystals with few anions or none in our tests, it missed measured formation enthalpies by 0.05 eV per atom and volumes by 1.5% on average. Its competing phases and elements may have used any of our builds. Put on one zero, their energies agreed within 0.13 meV per atom in nine of ten, but about one magnetic run in fifty ended in another state."}, "notes": ["A learned potential took the relaxation's first steps, and DFT finished it. No distortion of lower symmetry was looked for, except any that an order of spins or orbitals brings, so the crystal may be unstable against one.", "The hull is built from a list of measured and predicted phases of these elements, in the same method. Most of those were relaxed by a learned potential and then loosely by DFT, which in a few left the potential's cell as it was.", "In our tests the cohesive energies of 22 transition metals missed by 0.4 eV per atom on average, and a compound carries its elements' errors in proportion.", "The states at the Fermi level are averaged over about 0.1 eV.", "A label such as Sc1 counts that element's sites, in the structure's order.", "The formation energy is relative to hcp Sc (ferromagnetic in r²SCAN, unlike the real metal; the moments lower that metal by about 40 meV per Sc atom) and tetragonal In."], "caution": "Some of these results are doubtful; see the notes after them.", "structure": {"cell": {"a": 8.932, "b": 8.972, "c": 4.492}, "sites": [["Sc", "2a", 0, 0, 0], ["Sc", "4j", 0, 0.2678, 0.5], ["In", "2b", 0.5, 0, 0], ["In", "4e", 0.25, 0.25, 0], ["In", "4h", 0.2325, 0, 0.5]], "relaxed_in": "r²SCAN", "before_relaxation": {"source": "a calculated one from the Alexandria database", "space_group": "Cmmm", "cell": {"a": 8.902, "b": 9.019, "c": 4.556}, "sites": [["Sc", "2a", 0, 0, 0], ["Sc", "4j", 0, 0.2688, 0.5], ["In", "2b", 0.5, 0, 0], ["In", "4e", 0.25, 0.25, 0], ["In", "4h", 0.2302, 0, 0.5]]}}, "values": {"formation_energy_eV_per_atom": -0.468, "energy_above_hull_meV_per_atom": 22, "cohesive_energy_eV_per_atom": 3.48, "band_gap_eV": 0.0, "states_at_fermi_level_per_eV_per_atom": 0.45, "unenhanced_sommerfeld_coefficient_mJ_per_K2_per_mol_of_atoms": 1.05, "density_g_per_cm3": 6.54, "volume_Å3_per_atom": 22.5, "magnetic_order": "antiferromagnetic", "kind_of_order_is_decided_in_this_method": true, "net_moment_μB_per_formula_unit": 0.0, "dimensions_of_bonding": 3, "is_polar": false, "nearest_neighbours_Å": {"Sc–In": 3.06}, "neighbours": {"Sc1": "8 In (4 at 3.06 and 4 at 3.16 Å) and 4 Sc at 3.29 Å [cuboctahedron]", "Sc2": "10 In (2 at 3.06, 6 at 3.17 and 2 at 3.18 Å) and 2 Sc at 3.29 Å [cuboctahedron]", "In1": "4 Sc at 3.06 Å and 8 In (4 at 3.16 and 4 at 3.28 Å) [cuboctahedron]", "In2": "6 Sc (2 at 3.16 and 4 at 3.17 Å) and 6 In (2 at 3.16 and 4 at 3.18 Å) [cuboctahedron]", "In3": "6 Sc (2 at 3.06, 2 at 3.17 and 2 at 3.18 Å) and 6 In (4 at 3.18 and 2 at 3.28 Å) [cuboctahedron]"}, "lowest_mixture_of_other_formulas": [{"formula": "ScIn2", "space_group": "Cmmm", "share_of_atoms": 0.75, "formation_energy_eV_per_atom": -0.467, "structure_is_from": "the Materials Project"}, {"formula": "ScIn", "space_group": "P4/mmm", "share_of_atoms": 0.25, "formation_energy_eV_per_atom": -0.556, "structure_is_from": "the Materials Project"}], "energy_above_that_mixture_meV_per_atom": 22}, "notes_on_the_results": {"notes": ["Learned potentials relaxed some other structures of this formula and put them higher, and DFT didn't calculate them, so one may still be lower. The nearest are in space groups Pnma and Cmcm, and are estimated to lie about 15 and 20 meV per atom higher.", "The relaxed crystal is itself among the listed phases, one from Alexandria.", "Only some starts reach its moments, and DFT often gives such a metal moments that the real one lacks, so this one's may not be real."]}, "run_times": {"relaxation_and_ground_state": ["The learned potential PET-MAD, first guess at the structure, which DFT may not use (8 atoms): 12 s on 4 vCPUs (AMD EPYC).", "r²SCAN single point, 14 runs: from 6 s (8 atoms, 192 k-points, light settings) to 1.7 min (16 atoms, 90 k-points, spin-polarised, light settings) on 4 vCPUs, summing to 8.2 min.", "r²SCAN single point (8 atoms, 180 k-points, spin-polarised, light settings): 3 s on one H100 GPU.", "r²SCAN relaxation, 3 runs (spin-polarised): from 23 s (8 atoms, 216 k-points, 5 steps) to 96 s (16 atoms, 108 k-points, 4 steps) on 4 vCPUs, summing to 2.5 min.", "r²SCAN single point with band energies (16 atoms, 256 k-points, bands at 111 k-points, spin-polarised): 2.0 min on 4 vCPUs (AMD EPYC 9R45).", "Together these used 52 vCPU-minutes and 3 s of an H100."]}}